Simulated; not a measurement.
{"material": "bilayer Nb₃Br₈", "family": "bilayers of layered halides, oxides and other crystals", "design": {"layer": "Nb3Br8"}, "joint": "bilayer Nb₃Br₈", "method": "Two layers in vacuum, at 0 K, with their atoms and lattice relaxed in r²SCAN+rVV10 (PAW, 500 eV, and 700 eV for the lattice). They are also pressed up to 1.2 Å closer and relaxed again, and the lower minimum is kept. Stiffnesses are those between the layers' centres of mass, with each plane of atoms free to move as a whole, and that for shear is the mean of two directions. The parted layers keep the joint's lattice. Where a crystal has two unlike gaps that alternate, only one is calculated. What is given for one layer is the bottom one's, and the top one may differ. A gap under 0.05 eV is given as 0. None is given unless r²SCAN+rVV10's runs agree in each atom's moment and in the direct gap at the zone's centre, and HSE06 keeps the atoms' spins. The joint's energies and forces are from version 0.2.0, with no spin–orbit coupling or dipole correction. The starting order of the spins was picked from collinear starts in one layer, in its own cell, by single points in r²SCAN+rVV10. It needn't be the lowest, or the real crystal's. Another order replaces parallel spins, and a larger cell the layer's own, only if it is over 10 meV lower for each magnetic atom. No other spin state of the atoms, noncollinear order, order between the layers, stacking or charge-density wave is sought. The band gaps weren't checked against measurements.", "check_against_measurements": {"summary": "The gap was compared with those of 43 bulk crystals (Crystallography Open Database), 36 of them with halogens outermost. On the 40 that gave a value it was 0.02 Å too wide on average, and 0.11 Å off in a change between two of them, against 1.0 Å for predicting none. Only three had gaps under 2 Å, which came out about 0.16 Å too narrow, and without them the error is 0.09 Å against 0.46. All but one had at most 8 atoms in a layer's cell, as only half of the list does. The comparison leaves out hydroxides, which are unchecked, and five layers with pnictogens outermost that had been compared earlier, one of which was 1.1 Å wider than its bulk crystal. The stiffnesses were compared with 13 crystals' each, nearly all from a bulk crystal's elastic constants or vibrations, which needn't be a bilayer's. A change in the shear stiffness was off by a factor of 2.3, against 2.7 for predicting none, and one in the normal stiffness by a factor of 2.6, which is no better than predicting none. Without that same pnictogen the factors are 1.5 and 1.9. The work of separation is unchecked.", "properties": {"gap between the layers": {"bar": "met", "least_change_taken_as_resolved": "0.35 Å"}}, "failed": {"normal stiffness": "an error in a change of 0.96 in the logarithm, against a bar of 0.25 and 0.88 for predicting no change"}}, "caution": "Some of these results are doubtful; see the notes after them.", "start": "The layers began as they lie in a measured crystal, of space group 166 (the Crystallography Open Database's entry 1539108; Journal of the Less-Common Metals 11, 31, 1966). Their gap began at 3.10 Å. Once relaxed, they were pressed 1.2 Å closer and relaxed again, which led to the same energy, within 0.002 J/m².", "spins": "The spins began parallel. In one layer as it began, parallel spins gave a lower energy than none, in r²SCAN+rVV10. The cell's moment is 2.00 μB.", "k_mesh": [9, 9], "values": {"normal_stiffness_GPa_per_nm": 48.6, "breathing_mode_per_cm": 27.9, "breathing_mode_share_of_rigid_motion": 1.0, "shear_stiffness_GPa_per_nm": 8.5, "shear_modes_per_cm": [11.7, 11.7], "gap_between_outermost_nuclei_angstrom": 3.206, "nearest_atoms": "Br–Br", "nearest_distance_angstrom": 3.8, "work_of_separation_J_per_m2": 0.223, "rigid_pull_angstrom_and_J_per_m2": [[-0.364, 0.0515], [-0.184, 0.0107], [-0.004, 0.0], [0.176, 0.0064], [0.356, 0.0217], [0.536, 0.0406], [0.716, 0.0603], [0.896, 0.0792], [1.076, 0.0964]], "one_layer_as_it_lies_in_the_joint": {"method": "HSE06 without spin–orbit coupling", "band_gap_eV": 1.21}, "bilayer": {"method": "HSE06 without spin–orbit coupling", "band_gap_eV": 0.85}}, "structure_before_relaxing": {"lattice_angstrom": [[7.08, 0.0, 0.0], [-3.54, 6.1315, 0.0], [0.0, 0.0, 25.92]], "symbols": ["Nb", "Nb", "Nb", "Br", "Br", "Br", "Br", "Br", "Br", "Br", "Br", "Nb", "Br", "Nb", "Br", "Br", "Nb", "Br", "Br", "Br", "Br", "Br"], "positions_angstrom": [[0.0, 1.664, 9.682], [-2.099, 5.299, 9.682], [2.099, 5.299, 9.682], [1.766, 1.02, 11.409], [5.314, 1.02, 11.409], [0.0, 0.0, 7.691], [1.809, 3.043, 8.238], [5.271, 3.043, 8.238], [0.0, 4.088, 11.068], [3.54, 4.092, 11.409], [3.54, 0.045, 8.238], [3.54, 4.467, 16.238], [-1.731, 3.088, 17.682], [1.441, 0.832, 16.238], [-1.774, 5.112, 14.511], [1.774, 5.112, 14.511], [5.639, 0.832, 16.238], [0.0, 0.0, 18.229], [1.731, 3.088, 17.682], [3.54, 2.044, 14.852], [0.0, 2.039, 14.511], [0.0, 6.086, 17.682]], "layer": [0, 0, 0, 0, 0, 0, 0, 0, 0, 0, 0, 1, 1, 1, 1, 1, 1, 1, 1, 1, 1, 1]}, "structure": {"lattice_angstrom": [[7.0844, 0.0, 0.0], [-3.5422, 6.1353, 0.0], [0.0, 0.0, 25.92]], "symbols": ["Nb", "Nb", "Nb", "Br", "Br", "Br", "Br", "Br", "Br", "Br", "Br", "Nb", "Br", "Nb", "Br", "Br", "Nb", "Br", "Br", "Br", "Br", "Br"], "positions_angstrom": [[0.0, 1.652, 9.603], [-2.112, 5.309, 9.603], [2.112, 5.309, 9.603], [1.77, 1.022, 11.359], [5.314, 1.022, 11.359], [0.0, 0.0, 7.614], [1.798, 3.052, 8.172], [5.287, 3.052, 8.172], [0.0, 4.09, 11.025], [3.542, 4.091, 11.359], [3.542, 0.031, 8.172], [3.542, 4.484, 16.321], [-1.745, 3.083, 17.752], [1.43, 0.826, 16.321], [-1.772, 5.113, 14.565], [1.772, 5.113, 14.565], [5.654, 0.826, 16.321], [0.0, 0.0, 18.31], [1.745, 3.083, 17.752], [3.542, 2.045, 14.899], [0.0, 2.044, 14.565], [0.0, 6.105, 17.752]], "layer": [0, 0, 0, 0, 0, 0, 0, 0, 0, 0, 0, 1, 1, 1, 1, 1, 1, 1, 1, 1, 1, 1]}, "notes_on_the_results": {"known_limit": "A layer of Nb₃Cl₈, Nb₃Br₈ or Nb₃I₈ has two unlike faces, so its crystal can have two unlike gaps that alternate. These values are for only one of them.", "warnings": ["The band gaps are those of this static order of the spins, and the bilayer's can depend strongly on the order between its layers. r²SCAN and HSE06 can give ordered moments, and with them a gap, to a crystal that is really a metal. Here r²SCAN+rVV10 itself has a gap of only 0.29 eV in one of the two sheets, and HSE06 opens the rest.", "These spins may be false, since r²SCAN can give spins, and with them a band gap, to a metal that has neither."]}, "run_times": ["r²SCAN+rVV10 single points, 68 runs (11 to 22 atoms): 15 to 401 s each on 16 vCPUs (AMD EPYC, Intel Xeon).", "r²SCAN+rVV10 relaxation of the lattice in the DFT code, 2 runs (22 atoms): 137 to 228 s each on 16 vCPUs (AMD EPYC).", "r²SCAN+rVV10 relaxation, 3 runs (11 to 22 atoms): 18 to 54 s each on 16 vCPUs (AMD EPYC).", "r²SCAN+rVV10 single points, 47 runs (22 atoms): 18 to 261 s each on 16 vCPUs (AMD EPYC, Intel Xeon).", "r²SCAN+rVV10 relaxation of the lattice in the DFT code, 2 runs (22 atoms): 540 to 1,138 s each on 16 vCPUs (Intel Xeon).", "r²SCAN+rVV10 relaxation, 3 runs (11 to 22 atoms): 35 to 94 s each on 16 vCPUs (AMD EPYC).", "r²SCAN+rVV10 and HSE06 band edges (11 atoms): 67 s on 16 vCPUs (Intel Xeon).", "r²SCAN+rVV10 and HSE06 band edges (22 atoms): 102 s on 32 vCPUs (Intel Xeon)."]}